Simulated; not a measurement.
{"formula": "Pd5Cu2Al", "space_group": "Pbam", "property": "orbital make-up of the electronic states", "method": {"name": "r²SCAN, with Löwdin's projections of the states", "program": "our DFT code", "known_error": "In our tests on 61 crystals, our DFT code and VASP agreed within 0.05 eV on a centre and 1 point on a share nine times in ten, but another choice of orbitals often changes a share by 10 to 60% of itself, and typically moves a centre by 0.1 eV, or by 0.3 for an early metal's d and 0.7 for a metal's p."}, "notes": ["Our DFT code projects the states on free atoms' orbitals, made orthogonal by Löwdin's method, and our own script averages over energy, so counts and shares are approximate.", "A shell's centre is the mean energy of the middle 80% of its filled states, over all its element's atoms, and its marks are the means around their 10% and 90% points. Its count includes its share of the bonds, so a formally empty shell has one too.", "Energies are from the Fermi level, and states are counted down to −12 eV, or −17 for Al 3p. A shell may have gaps between its marks, so its centre is a mean and needn't be a level. Weight in a distant band can pull a mark far out, and the centre too.", "Densities of states are of both spins, and are converged to about 5%, except beside narrow peaks and in dips. Those at the Fermi level are averaged over about 0.1 eV, so beside a steep edge they take in its tail.", "The rest of the states lies in shells that aren't named, such as most elements' outer s, or in no orbital, as between the atoms. Most metals' empty p shells aren't projected on, so their neighbours' counts and shares take in part of that weight."], "structure": {"cell": {"a": 5.302, "b": 10.296, "c": 4.062}, "sites": [["Pd", "2a", 0, 0, 0], ["Pd", "4g", 0.0972, 0.2631, 0], ["Pd", "4h", 0.1798, 0.6107, 0.5], ["Cu", "4h", 0.1741, 0.8666, 0.5], ["Al", "2c", 0, 0.5, 0]], "relaxed_in": "r²SCAN", "starting_structure": "a calculated one from the Alexandria database"}, "values": {"filled_shells": {"Pd 4d": {"electrons_per_atom": 9.4, "centre_eV": -2.85, "lower_mark_eV": -4.8, "upper_mark_eV": -0.9}, "Cu 3d": {"electrons_per_atom": 9.7, "centre_eV": -2.23, "lower_mark_eV": -3.9, "upper_mark_eV": -1.0}, "Al 3p": {"electrons_per_atom": 2.0, "centre_eV": -4.11, "lower_mark_eV": -5.9, "upper_mark_eV": -1.2}}, "states_at_the_fermi_level_per_eV_per_atom": 0.25, "mean_states_per_eV_per_atom_in_ranges_from_the_fermi_level": {"−1.5 to 0 eV": 1.37, "−0.3 to 0 eV": 0.28, "0 to 0.3 eV": 0.32, "0 to 1.5 eV": 0.29}, "shares_at_the_fermi_level_percent": {"Pd 4d": 48, "Cu 3d": 14, "Al 3p": 12, "the rest": 26}, "states_at_the_fermi_level_per_eV_per_atom_of_its_element": {"Pd 4d": 0.19, "Cu 3d": 0.13, "Al 3p": 0.23}}, "ground_state": {"method": "r²SCAN", "program": "our DFT code", "energy_above_hull_meV_per_atom": 8, "magnetic_order": "none"}, "notes_on_the_results": {"notes": ["Within 1.5 eV of the Fermi level the density of states, per eV and atom and averaged over about 0.1 eV, is highest (2.23) at −0.85 eV. Within 1.5 eV of the Fermi level it is lowest (0.22) at +1.05 eV."]}, "run_times": {"this_property": ["Our DFT code, r²SCAN single point with density of states (16 atoms, 252 k-points, 1,456-point k-mesh for the density of states): 85 s on 16 vCPUs (Intel Xeon)."]}}